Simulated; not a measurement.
{"formula": "C17H14AgClN2O5", "space_group": "P2_1/m", "property": "band gap", "method": {"name": "HSE06, without phonons or spin–orbit coupling, but for the values that name the coupling", "program": "dft", "known_error": "In our tests on 80 compounds of Cu or Ag, HSE06 missed the measured gap by 0.35 eV on average, and was usually too narrow."}, "notes": ["Coordinates of k are in the reciprocal axes of the conventional cell."], "values": {"band_gap_eV": 2.66, "gap_type": "direct", "valence_top_at": "zone-boundary point k = (0.5, 0, 0)", "conduction_bottom_at": "zone-boundary point k = (0.5, 0, 0)", "least_direct_gap_eV": 2.66, "band_gap_with_spin_orbit_eV": 2.64}, "structure": {"cell": {"a": 5.227, "b": 15.278, "c": 10.776, "beta": 101.7}, "sites": [["Ag", "2a", 0, 0, 0], ["C", "2e", 0.0096, 0.25, 0.6566], ["C", "2e", 0.8206, 0.25, 0.5313], ["C", "2e", 0.926, 0.25, 0.4117], ["C", "4f", 0.0788, 0.0014, 0.458], ["C", "4f", 0.2224, 0.0043, 0.382], ["C", "4f", 0.3465, 0.0709, 0.8282], ["C", "4f", 0.3801, 0.5795, 0.8455], ["C", "4f", 0.3874, 0.0048, 0.2939], ["C", "4f", 0.4513, 0.0828, 0.2382], ["C", "4f", 0.4917, 0.5736, 0.2583], ["O", "2e", 0.0155, 0.25, 0.1428], ["O", "2e", 0.309, 0.25, 0.0014], ["O", "2e", 0.5854, 0.25, 0.528], ["O", "4f", 0.0917, 0.6726, 0.0516], ["N", "4f", 0.2783, 0.5041, 0.8779], ["H", "2e", 0.1383, 0.25, 0.4287], ["H", "2e", 0.2129, 0.25, 0.6471], ["H", "4f", 0.0301, 0.6931, 0.289], ["H", "4f", 0.1497, 0.6928, 0.6448], ["H", "4f", 0.2691, 0.1304, 0.8603], ["H", "4f", 0.3251, 0.6385, 0.8889], ["H", "4f", 0.371, 0.1449, 0.2602], ["H", "4f", 0.4473, 0.6356, 0.2979], ["Cl", "2e", 0.0364, 0.25, 0.0109]], "relaxed_in": "r²SCAN+rVV10", "starting_structure": "a measured one from the Crystallography Open Database"}, "ground_state": {"method": "r²SCAN+rVV10", "program": "dft", "energy_above_hull_meV_per_atom": 538, "band_gap_eV": 1.59, "magnetic_order": "none"}, "notes_on_the_results": {"notes": ["The gap with spin–orbit coupling is HSE06's, less the 0.02 eV that the coupling takes from the gap in r²SCAN on this structure.", "The remaining notes are on the crystal's structure and ground state.", "Its volume ends 6% smaller than in the measured structure from which it began. The calculation leaves out thermal and zero-point expansion."]}, "run_times": {"this_property": ["HSE06 single point with band energies (80 atoms, 12 k-points, bands at 6 k-points): 48 s on 32 vCPUs (AMD EPYC).", "r²SCAN single point, 2 runs (80 atoms): 13 s (20 k-points) and 24 s (48 k-points) on 16 vCPUs (AMD EPYC).", "r²SCAN single point with band energies, 2 runs (80 atoms, 20 k-points): 12 s (bands at 11 k-points) and 25 s (bands at 29 k-points) on 16 vCPUs (AMD EPYC).", "r²SCAN+SOC single point with band energies (80 atoms, 20 k-points, with a search for the band edges over many further k-points): 59 s on 16 vCPUs (AMD EPYC).", "Together these used 61 vCPU-minutes.", "Of these, the runs added for a study of the band edges with spin–orbit coupling (methods run: r²SCAN, r²SCAN+SOC) used 35 vCPU-minutes.", "A calculation may also rest on runs that weren't added for it."]}}